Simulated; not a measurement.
{"formula": "Th2H2TeSe2", "space_group": "R-3m", "property": "relaxed structure and formation energy", "method": {"name": "r²SCAN+rVV10", "program": "our DFT code", "known_error": "On layered crystals in our tests, it missed measured formation enthalpies by 0.08 eV per atom and volumes by 1.9% on average. Its competing phases and elements may have used any of our builds. Put on one zero, their energies agreed within 0.13 meV per atom in nine of ten, but about one magnetic run in fifty ended in another state."}, "notes": ["A learned potential took the relaxation's first steps, and DFT finished it. No distortion of lower symmetry was looked for, except any that an order of spins or orbitals brings, so the crystal may be unstable against one.", "The values with spin–orbit coupling rest on a further run, with no atom moved. All the others leave it out. In our tests on ThN and ThTe, the coupling raised the formation energy by 0.01 eV per atom in our DFT code, but by 0.06 and 0.03 in VASP.", "The hull is built from a list of measured and predicted phases of these elements, in the same method. Most of those were relaxed by a learned potential and then loosely by DFT, which in a few left the potential's cell as it was.", "In our tests the cohesive energies of Th to Cm missed by up to 1 eV per atom.", "The formation energy leaves out zero-point energy, which matters with so much hydrogen.", "Our list of phases has no other structure of this formula, so none was compared.", "Thorium has no stable isotope, so this crystal is radioactive.", "The gap in r²SCAN+rVV10 is typically 20 to 30% too narrow, by our tests."], "structure": {"cell": {"a": 4.111, "c": 33.171}, "sites": [["Th", "6c", 0, 0, 0.2638], ["H", "6c", 0, 0, 0.3964], ["Te", "3a", 0, 0, 0], ["Se", "6c", 0, 0, 0.1196]], "relaxed_in": "r²SCAN+rVV10", "before_relaxation": {"source": "a calculated one from the Alexandria database", "space_group": "R-3m", "cell": {"a": 4.121, "c": 34.468}, "sites": [["Th", "6c", 0, 0, 0.2664], ["H", "6c", 0, 0, 0.3939], ["Te", "3a", 0, 0, 0], ["Se", "6c", 0, 0, 0.1153]]}}, "values": {"formation_energy_eV_per_atom": -1.443, "energy_above_hull_meV_per_atom": 32, "cohesive_energy_eV_per_atom": 5.05, "band_gap_eV": 2.5, "gap_is_direct": false, "least_direct_gap_eV": 2.69, "density_g_per_cm3": 7.71, "volume_Å3_per_atom": 23.11, "magnetic_order": "none", "formation_energy_with_spin_orbit_eV_per_atom": -1.442, "band_gap_with_spin_orbit_eV": 2.47, "least_direct_gap_with_spin_orbit_eV": 2.62, "dimensions_of_bonding": 2, "is_polar": false, "nearest_neighbours_Å": {"Th–H": 2.38, "Th–Se": 2.9, "H–Te": 3.16}, "neighbours": {"Th": "3 H at 2.38 Å, 3 Se at 2.90 Å and 3 Te at 3.31 Å", "H": "3 Th at 2.38 Å", "Te": "6 H at 3.16 Å and 6 Th at 3.31 Å", "Se": "3 Th at 2.90 Å"}, "lowest_mixture_of_other_formulas": [{"formula": "ThH2Se", "space_group": "Pmmn", "share_of_atoms": 0.571, "formation_energy_eV_per_atom": -1.218, "structure_is_from": "Alexandria"}, {"formula": "ThTeSe", "space_group": "Pnma", "share_of_atoms": 0.429, "formation_energy_eV_per_atom": -1.816, "structure_is_by_analogy": true}], "energy_above_that_mixture_meV_per_atom": 32}, "notes_on_the_results": {"notes": ["Through its 3 H, 3 Te and 3 Se, Th shares faces with 6 Th, edges with 3 Th, and corners with 3 Th.", "The strongest bonds, judged by their lengths, form layers, and the shortest contact between those is Se–Se at 3.92 Å.", "The formation energy is relative to fcc Th, H₂ molecules, trigonal Te and trigonal Se.", "No moments survive from a start with parallel spins.", "The band gap is indirect, from a point near k = (0.18, 0.18, 1.34) to Γ. The least direct gap lies at Γ. Here k is in the reciprocal axes of the conventional cell."]}, "run_times": {"relaxation_and_ground_state": ["The learned potential PET-MAD, first guess at the structure, which DFT may not use (7 atoms): 10 s on 4 vCPUs (Intel Xeon).", "Our DFT code, r²SCAN+rVV10 single point, 2 runs (7 atoms): 5 s (49 k-points) and 11 s (64 k-points, spin-polarised) on 4 vCPUs.", "Our DFT code, r²SCAN+rVV10 relaxation (7 atoms, 64 k-points, 7 steps): 13 s on 4 vCPUs (AMD EPYC).", "Our DFT code, r²SCAN+rVV10 relaxation (7 atoms, 338 k-points, 3 steps): 7 s on 16 vCPUs (AMD EPYC).", "Our DFT code, r²SCAN+rVV10 single point with band energies, 3 runs (7 atoms, 100 k-points): from 7 s (bands at 18 k-points) to 12 s (bands at 60 k-points) on 4 vCPUs, summing to 28 s.", "Our DFT code, r²SCAN+rVV10+SOC single point with band energies (7 atoms, 49 k-points, bands at 9 k-points): 11 s on 4 vCPUs (AMD EPYC).", "Together these used 7.1 vCPU-minutes."]}}